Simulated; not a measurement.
{"formula": "Sr2Pd3Ga5", "space_group": "Ibam", "property": "orbital make-up of the electronic states", "method": {"name": "r²SCAN, with Löwdin's projections of the states", "program": "our DFT code", "known_error": "In our tests on 61 crystals, our DFT code and VASP agreed within 0.05 eV on a centre and 1 point on a share nine times in ten, but another choice of orbitals often changes a share by 10 to 60% of itself, and typically moves a centre by 0.1 eV, or by 0.3 for an early metal's d and 0.7 for a metal's p."}, "notes": ["Our DFT code projects the states on free atoms' orbitals, made orthogonal by Löwdin's method, and our own script averages over energy, so counts and shares are approximate.", "A shell's centre is the mean energy of the middle 80% of its filled states, over all its element's atoms, and its marks are the means around their 10% and 90% points. Its count includes its share of the bonds, so a formally empty shell has one too.", "Energies are from the Fermi level, and states are counted down to −12 eV, or −17 for Ga 4s and Ga 4p. A shell may have gaps between its marks, so its centre is a mean and needn't be a level. Weight in a distant band can pull a mark far out, and the centre too.", "Densities of states are of both spins, and are converged to about 5%, except beside narrow peaks and in dips. Those at the Fermi level are averaged over about 0.1 eV, so beside a steep edge they take in its tail.", "The rest of the states lies in shells that aren't named, such as most elements' outer s, or in no orbital, as between the atoms. Most metals' empty p shells aren't projected on, so their neighbours' counts and shares take in part of that weight.", "The empty d shell of Sr is projected on for the shares, and not for the counts.", "The d shell of Sr is wide enough to take in part of the neighbours' states, so its weight at the Fermi level can be too high."], "structure": {"cell": {"a": 10.4, "b": 12.789, "c": 5.985}, "sites": [["Sr", "8j", 0.2303, 0.3663, 0], ["Pd", "4a", 0, 0, 0.25], ["Pd", "8j", 0.0994, 0.6392, 0], ["Ga", "4b", 0.5, 0, 0.25], ["Ga", "8g", 0, 0.2162, 0.25], ["Ga", "8j", 0.1558, 0.103, 0]], "relaxed_in": "r²SCAN", "starting_structure": "a calculated one from the Alexandria database"}, "values": {"filled_shells": {"Pd 4d": {"electrons_per_atom": 9.3, "centre_eV": -3.36, "lower_mark_eV": -4.6, "upper_mark_eV": -2.1}, "Ga 4s": {"electrons_per_atom": 1.3, "centre_eV": -6.27, "lower_mark_eV": -8.9, "upper_mark_eV": -1.7}, "Ga 4p": {"electrons_per_atom": 2.3, "centre_eV": -2.73, "lower_mark_eV": -6.7, "upper_mark_eV": -0.5}}, "states_at_the_fermi_level_per_eV_per_atom": 0.36, "mean_states_per_eV_per_atom_in_ranges_from_the_fermi_level": {"−1.5 to 0 eV": 0.45, "−0.3 to 0 eV": 0.38, "0 to 0.3 eV": 0.41, "0 to 1.5 eV": 0.38}, "shares_at_the_fermi_level_percent": {"Ga 4p": 51, "Sr 4d": 20, "Pd 4d": 17, "Ga 4s": 6, "the rest": 6}, "states_at_the_fermi_level_per_eV_per_atom_of_its_element": {"Sr 4d": 0.36, "Pd 4d": 0.2, "Ga 4s": 0.043, "Ga 4p": 0.37}}, "ground_state": {"method": "r²SCAN", "program": "our DFT code", "energy_above_hull_meV_per_atom": 11, "magnetic_order": "none"}, "notes_on_the_results": {"notes": ["Within 1.5 eV of the Fermi level the density of states, per eV and atom and averaged over about 0.1 eV, is highest (0.58) at −0.85 eV. It stays above half of that from −1.73 to +1.08 eV, which reaches beyond those 1.5 eV. Within 1.5 eV of the Fermi level it is lowest (0.28) at +1.10 eV."]}, "run_times": {"this_property": ["Our DFT code, r²SCAN single point with density of states, 2 runs (20 atoms, 7×7×7 k-mesh, 13×13×13 k-mesh for the density of states): 2.1 to 2.7 min each on 16 vCPUs (AMD EPYC).", "Of these, the runs added for the analysis of the shells (methods run: r²SCAN) used 43 vCPU-minutes.", "Of these, the runs added for the analysis of the Fermi level (methods run: r²SCAN) used 34 vCPU-minutes.", "A calculation may also rest on runs that weren't added for it."]}}